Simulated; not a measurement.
{"formula": "Ba4RhIn", "space_group": "C2/c", "property": "magnetic ground state among collinear orders", "method": {"name": "r²SCAN", "program": "dft", "known_error": "On metals with no moment on V to Ni or in an f shell in our tests, it told rightly whether a magnet has a net moment or is an antiferromagnet in 4 of 7, gave moments to 7 of 18 that have no magnetic order, and made weak magnets' moments several times too large. Its competing phases and elements may have used any of our builds. Put on one zero, their energies agreed within 0.13 meV per atom in nine of ten, but about one magnetic run in fifty ended in another state."}, "notes": ["The moments are spins alone, and a site's is that within a sphere whose radius is about 0.4 of its atom's shortest bond.", "The polarisation is averaged over about 0.1 eV."], "caution": "Some of these results are doubtful; see the notes after them.", "values": {"magnetic_order": "ferromagnetic", "kind_of_order_is_decided_in_this_method": false, "net_moment_μB_per_formula_unit": 0.11, "magnetisation_T": 0.005, "site_moments_μB": {"In": -0.15}, "spin_polarisation_at_fermi_level_percent": 39, "list_of_orders": [{"order": "parallel spins", "energy_meV_per_magnetic_atom": 0}, {"order": "no moments", "energy_meV_per_magnetic_atom": 10.0}]}, "structure": {"cell": {"a": 9.969, "b": 14.764, "c": 6.892, "beta": 108.68}, "sites": [["Ba", "8f", 0.1092, 0.1592, 0.0476], ["Ba", "8f", 0.2066, 0.423, 0.3763], ["Rh", "4e", 0, 0, 0.25], ["In", "4e", 0, 0.6319, 0.25]], "relaxed_in": "r²SCAN", "starting_structure": "a calculated one from the Alexandria database"}, "ground_state": {"method": "r²SCAN", "program": "dft", "energy_above_hull_meV_per_atom": 25}, "notes_on_the_results": {"notes": ["By their coarse meshes of k-points, the list's energies can be several meV off.", "In a separate calculation of its elastic constants at 0 K, a strain lowered the structure's energy, so it came out mechanically unstable. These values are for it undistorted.", "The magnetic order is undecided, since no order with opposed spins was tried. The values are for parallel spins. DFT often gives a metal weak moments that the real one lacks, so this one's may not be real.", "This is the lowest state found from two collinear starts. The list's distances and energies, per In, are from rougher runs with fewer k-points, on the structure relaxed from parallel spins. With the two compared states relaxed and with the full k-points, the best other state lies 7.8 meV per In higher."]}}